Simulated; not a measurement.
{"formula": "Ca6As3P", "space_group": "P2_1/c", "property": "refractive index and optical absorption", "method": {"name": "r²SCAN+rVV10 by independent particles, moved to HSE06's gap, without excitons, local fields, phonons or spin–orbit coupling", "program": "dft", "known_error": "In our tests on 54 crystals with direct gaps over 1.2 eV, it missed the refractive index measured below the gap by 3% on average, while Abbe numbers were about a quarter too high, and absorption near the edge was often only half the measured."}, "notes": ["The onsets share the error of HSE06's gap. In our tests on 150 semiconductors to which it gave 1 to 4 eV, HSE06 missed the measured gap by 0.3 eV on average, and was up to about 1 eV too narrow in ionic ones.", "The remaining notes are on the crystal's structure and ground state.", "The gap in r²SCAN+rVV10 is typically 20 to 30% too narrow, by our tests."], "caution": "Some of these results are doubtful; see the notes after them.", "structure": {"cell": {"a": 7.226, "b": 7.651, "c": 12.611, "beta": 124.7}, "sites": [["Ca", "4e", 0.1183, 0.186, 0.4295], ["Ca", "4e", 0.2369, 0.6935, 0.4225], ["Ca", "4e", 0.4001, 0.078, 0.2528], ["As", "2a", 0, 0, 0], ["As", "4e", 0.2233, 0.0725, 0.7474], ["P", "2d", 0.5, 0, 0.5]], "relaxed_in": "r²SCAN+rVV10", "starting_structure": "a calculated one from the Alexandria database"}, "values": {"refractive_index_at_long_wavelengths": 2.74, "electronic_permittivity": 7.5, "refractive_index_at_589_nm": 3.44, "refractive_index_at_589_nm_by_polarisation": {"at 14° from c": 3.39, "at 49° from a": 3.42, "along b": 3.51}, "birefringence_at_long_wavelengths": 0.048, "birefringence_at_589_nm": 0.125, "abbe_number": null, "onset_of_direct_absorption_at_1_per_μm_eV": 1.93, "onset_above_band_gap_eV": 0.2, "onset_of_direct_absorption_at_10_per_μm_eV": 2.33, "direct_absorption_at_589_nm_per_μm": 2.5, "efficiency_of_an_ideal_solar_cell_0.5_μm_thick_by_direct_absorption_percent": 22.7}, "ground_state": {"method": "r²SCAN+rVV10", "program": "dft", "energy_above_hull_meV_per_atom": 55, "magnetic_order": "none"}, "notes_on_the_results": {"notes": ["Every transition is moved up by 0.20 eV, which makes the least direct gap 1.73 eV, as in HSE06. That is also its band gap.", "The transition across r²SCAN+rVV10's least direct gap, at Γ, is allowed: its Kane energy 2|p|²/m is 1.13 eV, as a mean over polarisations. Another strong transition lies only 0.14 eV higher, and isn't counted.", "Some polarisation reaches 1 per μm at 1.79 eV, and at 1.97 eV all of them do, a spread of 0.18 eV. The first polarisation lies at 20° from c and the last nearly perpendicular to the bc plane, 67° apart.", "Up to 9 eV, the mean ε₂, smoothed by 0.1 eV, has a peak of 12 at 3.5 eV.", "Light of 589 nm lies above the direct gap, so the index there is the real part of a complex one, which we haven't tested and which can change fast with the wavelength. The mean index rises by 0.3013 from 656 to 486 nm, for an Abbe number of 8.1, which doesn't count, since the crystal absorbs at or near those wavelengths.", "Sunlight (AM1.5G) offers 21.6 mA/cm² above the band gap of 1.73 eV, of which a film 500 nm thick on a mirror, with no reflection at its front, absorbs 17.3. With only the radiative loss of a perfect absorber with that gap, a film's efficiency would be 22.7%."]}, "run_times": {"this_property": ["HSE06 single point with band energies (20 atoms, 24 k-points, bands at 4 k-points): 28 s on 32 vCPUs (AMD EPYC).", "r²SCAN+rVV10 single point with independent-particle optics (20 atoms, 36 k-points, 272 bands, k·p interpolation between the k-points): 44 s on 16 vCPUs (AMD EPYC).", "r²SCAN+rVV10 single point with independent-particle optics (20 atoms, 36 k-points, 1 k-point for the optics, 97 empty bands): 25 s on 16 vCPUs (AMD EPYC).", "Together these used 33 vCPU-minutes."]}}